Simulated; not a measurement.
{"formula": "LaSc2Ag", "space_group": "P4mm", "property": "relaxed structure and formation energy", "method": {"name": "r²SCAN", "program": "dft", "known_error": "On alloys and other crystals with few anions or none in our tests, it missed measured formation enthalpies by 0.05 eV per atom and volumes by 1.5% on average. Its competing phases and elements may have used any of our builds. Put on one zero, their energies agreed within 0.13 meV per atom in nine of ten, but about one magnetic run in fifty ended in another state."}, "notes": ["The hull is built from a list of measured and predicted phases of these elements, in the same method. Most of those were relaxed by a learned potential and then loosely by DFT, which in a few left the potential's cell as it was.", "In our tests the cohesive energies of 22 transition metals missed by 0.4 eV per atom on average, and a compound carries its elements' errors in proportion.", "The states at the Fermi level are averaged over about 0.1 eV.", "A label such as Sc1 counts that element's sites, in the structure's order.", "The formation energy is relative to double hcp La, hcp Sc (ferromagnetic in r²SCAN, unlike the real metal; the moments lower that metal by about 40 meV per Sc atom) and fcc Ag.", "Our list of phases has no other structure of this formula, so none was compared.", "r²SCAN can give a metal moments that are too large, or that the real one lacks, and can choose the wrong order."], "caution": "Some of these results are doubtful; see the notes after them.", "structure": {"cell": {"a": 3.453, "c": 8.685}, "sites": [["La", "1a", 0, 0, 0], ["Sc", "1a", 0, 0, 0.4437], ["Sc", "1b", 0.5, 0.5, 0.6861], ["Ag", "1b", 0.5, 0.5, 0.2675]], "relaxed_in": "r²SCAN", "before_relaxation": {"source": "a calculated one from the Alexandria database", "space_group": "P4mm", "cell": {"a": 3.504, "c": 8.435}, "sites": [["La", "1a", 0, 0, 0], ["Sc", "1a", 0, 0, 0.4544], ["Sc", "1b", 0.5, 0.5, 0.697], ["Ag", "1b", 0.5, 0.5, 0.2726]]}}, "values": {"formation_energy_eV_per_atom": -0.088, "energy_above_hull_meV_per_atom": 58, "cohesive_energy_eV_per_atom": 3.8, "band_gap_eV": 0.0, "states_at_fermi_level_per_eV_per_atom": 0.72, "unenhanced_sommerfeld_coefficient_mJ_per_K2_per_mol_of_atoms": 1.71, "density_g_per_cm3": 5.4, "volume_Å3_per_atom": 25.88, "magnetic_order": "ferromagnetic", "kind_of_order_is_decided_in_this_method": false, "net_moment_μB_per_formula_unit": 1.43, "dimensions_of_bonding": 3, "is_polar": true, "nearest_neighbours_Å": {"Sc–Ag": 2.88, "Sc–Sc": 3.22, "La–Ag": 3.37}, "neighbours": {"La": "4 Ag at 3.37 Å, 4 La at 3.45 Å and 5 Sc (4 at 3.66 and 1 at 3.85 Å)", "Sc1": "4 Ag at 2.88 Å, 8 Sc (4 at 3.22 and 4 at 3.45 Å) and 1 La at 3.85 Å", "Sc2": "8 Sc (4 at 3.22 and 4 at 3.45 Å), 1 Ag at 3.64 Å and 4 La at 3.66 Å", "Ag": "5 Sc (4 at 2.88 and 1 at 3.64 Å), 4 La at 3.37 Å and 4 Ag at 3.45 Å"}, "lowest_mixture_of_other_formulas": [{"formula": "Sc2Ag", "space_group": "Fd-3m", "share_of_atoms": 0.75, "formation_energy_eV_per_atom": -0.195, "structure_is_from": "Alexandria"}, {"formula": "La", "share_of_atoms": 0.25}], "energy_above_that_mixture_meV_per_atom": 58}, "notes_on_the_results": {"notes": ["DFT reaches this structure both by itself and after a learned potential has taken the relaxation's first steps. No distortion of lower symmetry was looked for, except any that an order of spins or orbitals brings, so the crystal may be unstable against one.", "The magnetic order is undecided, since the lowest states are too close to rank with confidence."]}, "run_times": {"relaxation_and_ground_state": ["The learned potential PET-MAD, first guess at the structure, which DFT may not use (4 atoms): 7 s on 4 vCPUs (AMD EPYC).", "r²SCAN single point, 11 runs: from 8 s (4 atoms, 100 k-points, spin-polarised) to 1.7 min (8 atoms, 144 k-points, spin-polarised, light settings) on 4 vCPUs (Intel Xeon), summing to 6.6 min.", "r²SCAN single point, 4 runs (spin-polarised): from 48 s (8 atoms, 1,024 k-points) to 97 s (16 atoms, 72 k-points, light settings) on 16 vCPUs (Intel Xeon), summing to 5.0 min.", "r²SCAN relaxation, 2 runs (4 atoms, spin-polarised): 51 s (128 k-points, 4 steps) and 68 s (384 k-points, 5 steps) on 4 vCPUs (Intel Xeon).", "r²SCAN relaxation, 4 runs (spin-polarised, 4 steps): from 32 s (4 atoms, 1,960 k-points) to 2.2 min (8 atoms, 1,024 k-points) on 16 vCPUs (Intel Xeon), summing to 4.5 min.", "r²SCAN single point, 2 runs (spin-polarised, light settings): 50 s (4 atoms, 294 k-points) and 1.9 min (8 atoms, 150 k-points) on 4 vCPUs (Intel Xeon).", "r²SCAN single point with band energies (4 atoms, 2,048 k-points, bands at 205 k-points, spin-polarised): 23 s on 16 vCPUs (Intel Xeon).", "Together these used 3.4 vCPU-hours."]}}